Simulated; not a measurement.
{"formula": "La2Ag2In3", "space_group": "Cmcm", "property": "relaxed structure and formation energy", "method": {"name": "r²SCAN", "program": "dft", "known_error": "On alloys and other crystals with few anions or none in our tests, it missed measured formation enthalpies by 0.05 eV per atom and volumes by 1.5% on average. Its competing phases and elements may have used any of our builds. Put on one zero, their energies agreed within 0.13 meV per atom in nine of ten, but about one magnetic run in fifty ended in another state."}, "notes": ["A learned potential took the relaxation's first steps, and DFT finished it. No distortion of lower symmetry was looked for, except any that an order of spins or orbitals brings, so the crystal may be unstable against one.", "The hull is built from a list of measured and predicted phases of these elements, in the same method. Most of those were relaxed by a learned potential and then loosely by DFT, which in a few left the potential's cell as it was.", "In our tests the cohesive energies of 22 transition metals missed by 0.4 eV per atom on average, and a compound carries its elements' errors in proportion.", "The states at the Fermi level are averaged over about 0.1 eV.", "A label such as La1 counts that element's sites, in the structure's order.", "The formation energy is relative to double hcp La, fcc Ag and tetragonal In.", "Our list of phases has no other structure of this formula, so none was compared."], "structure": {"cell": {"a": 4.694, "b": 20.502, "c": 7.742}, "sites": [["La", "4c", 0, 0.0544, 0.25], ["La", "4c", 0, 0.8395, 0.25], ["Ag", "8f", 0, 0.3097, 0.5591], ["In", "4c", 0, 0.2235, 0.25], ["In", "8f", 0, 0.4374, 0.0685]], "relaxed_in": "r²SCAN", "before_relaxation": {"source": "a calculated one from the Alexandria database", "space_group": "Cmcm", "cell": {"a": 4.665, "b": 20.592, "c": 7.846}, "sites": [["La", "4c", 0, 0.0545, 0.25], ["La", "4c", 0, 0.8399, 0.25], ["Ag", "8f", 0, 0.3094, 0.5568], ["In", "4c", 0, 0.2237, 0.25], ["In", "8f", 0, 0.4373, 0.0687]]}}, "values": {"formation_energy_eV_per_atom": -0.474, "energy_above_hull_meV_per_atom": 68, "cohesive_energy_eV_per_atom": 3.45, "band_gap_eV": 0.0, "states_at_fermi_level_per_eV_per_atom": 0.87, "unenhanced_sommerfeld_coefficient_mJ_per_K2_per_mol_of_atoms": 2.06, "density_g_per_cm3": 7.47, "volume_Å3_per_atom": 26.61, "magnetic_order": "none", "dimensions_of_bonding": 3, "is_polar": false, "nearest_neighbours_Å": {"In–In": 2.78, "Ag–In": 2.8, "La–In": 3.34}, "neighbours": {"La1": "9 In (4 at 3.41, 1 at 3.47 and 4 at 3.64 Å) and 4 Ag at 3.93 Å", "La2": "6 In (2 at 3.34 and 4 at 3.39 Å) and 6 Ag (2 at 3.40 and 4 at 3.41 Å)", "Ag": "4 In (1 at 2.80, 2 at 2.86 and 1 at 2.97 Å), 1 Ag at 2.96 Å and 5 La (1 at 3.40, 2 at 3.41 and 2 at 3.93 Å) [2 more Ag at 3.51 Å]", "In1": "6 Ag (4 at 2.86 and 2 at 2.97 Å) and 3 La (2 at 3.34 and 1 at 3.47 Å)", "In2": "2 In at 2.78 and 2.81 Å, 1 Ag at 2.80 Å and 6 La (2 at 3.39, 2 at 3.41 and 2 at 3.64 Å)"}, "lowest_mixture_of_other_formulas": [{"formula": "La2AgIn3", "space_group": "P3m1", "share_of_atoms": 0.686, "formation_energy_eV_per_atom": -0.631, "structure_is_from": "our own calculations"}, {"formula": "LaAg4In", "space_group": "F-43m", "share_of_atoms": 0.214, "formation_energy_eV_per_atom": -0.29, "structure_is_from": "Alexandria"}, {"formula": "La3Ag4In7", "space_group": "C2/m", "share_of_atoms": 0.1, "formation_energy_eV_per_atom": -0.469, "structure_is_from": "Alexandria"}], "energy_above_that_mixture_meV_per_atom": 68}, "notes_on_the_results": {"notes": ["No lower state came from starting with parallel or opposed spins. The first, coarse run had moments, which died in the relaxation."]}, "run_times": {"relaxation_and_ground_state": ["The learned potential PET-MAD, first guess at the structure, which DFT may not use (14 atoms): 18 s on 4 vCPUs (AMD EPYC).", "r²SCAN single point, 3 runs (14 atoms): from 29 s (135 k-points, light settings) to 43 s (36 k-points, spin-polarised) on 4 vCPUs (Intel Xeon), summing to 1.9 min.", "r²SCAN single point, 9 runs: from 22 s (14 atoms, 288 k-points) to 90 s (28 atoms, 72 k-points, spin-polarised, light settings) on 16 vCPUs (Intel Xeon), summing to 5.4 min.", "r²SCAN relaxation, 2 runs (14 atoms, 135 k-points, spin-polarised, 6 steps): 39 to 57 s each on 16 vCPUs (Intel Xeon).", "r²SCAN single point with band energies (14 atoms, 120 k-points, bands at 152 k-points): 50 s on 16 vCPUs (Intel Xeon).", "Together these used 2.2 vCPU-hours."]}}